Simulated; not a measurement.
{"formula": "Ta4W3Mn", "space_group": "P4/mmm", "property": "Bader charges", "method": {"name": "r²SCAN, with Bader's analysis of the density", "program": "our DFT code", "known_error": "In our tests on over 100 crystals, our DFT code's and VASP's mean charges of an element differed by 0.01 e in the median, and by about 0.3 e at most, in perchlorates, where our DFT code's match a calculation with all the electrons."}, "notes": ["Sites are numbered by element in the order of the structure's list, and are given only where an element's atoms differ by 0.05 e or more.", "A Bader charge is not an oxidation state: in a salt it's usually smaller, and in an alloy it also counts how the atoms share the space.", "Our own script averages the atoms' charges, and gives any maximum of the density on a bond between two like atoms of a non-metal or metalloid to those atoms.", "Electrons between the atoms, as in an electride, count as an atom's unless the density has a maximum there.", "The values leave out spin–orbit coupling."], "values": {"mean_charges_e": {"Ta": 0.7, "W": -0.72, "Mn": -0.64}, "charges_of_unlike_sites_e": {"W1": -0.68, "W2": -0.74}, "mean_basin_volumes_Å3": {"Ta": 14.8, "W": 18.7, "Mn": 14.5}}, "structure": {"cell": {"a": 3.183, "c": 12.789}, "sites": [["Ta", "2g", 0, 0, 0.1282], ["Ta", "2g", 0, 0, 0.383], ["W", "1c", 0.5, 0.5, 0], ["W", "2h", 0.5, 0.5, 0.255], ["Mn", "1d", 0.5, 0.5, 0.5]], "relaxed_in": "r²SCAN", "starting_structure": "a calculated one from the Alexandria database"}, "ground_state": {"method": "r²SCAN", "program": "our DFT code", "energy_above_hull_meV_per_atom": 37, "magnetic_order": "none"}, "run_times": {"this_property": ["Our DFT code, r²SCAN single point with Bader charges (8 atoms, 676 k-points): 38 s on 4 vCPUs (AMD EPYC)."]}}